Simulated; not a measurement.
{"material": "amorphous SiO₂/largely crystalline HfO₂ with an oxide layer of 50% Gd and 50% La", "family": "dipole layers between amorphous silica and largely crystalline hafnia", "design": {"dopant": "La", "codopant": "Gd", "share": 50}, "added_cations_1e14_per_cm2": {"Gd": 3.63, "La": 3.63}, "method": "Learned potentials made this structure. NEP89 quenched the two films, and PET-MAD relaxed them, and then, with every mass set to 25 u, melted the middle of the stack at 5000 K, held it at 3200 K for 4.5 ps, cooled it to 1400 K in 9 ps and then to 100 K, and relaxed it. r²SCAN in VASP at 420 eV (PAW, Γ point, dipole correction) then relaxed it for up to 12 steps, towards 0.12 eV/Å. Atoms tagged 0 stayed where the potentials put them, and those tagged 2 moved as one body. A threshold shift is the vacuum step of a blank, which is the same stack with a layer of HfO₂, less this stack's. The learned potential is poor for open 4f shells, so it melted Y in place of Gd, and only the DFT relaxation tells the two apart. There Gd is trivalent, with its 4f electrons held in the core, so their levels are left out of the gap. Our DFT code has no PAW file of Eu, Gd or Yb with 4f in the core, so VASP calculated these cells. The undoped ones are our DFT code's.", "check_against_measurements": "This method missed its check: for six elements, differences between mean shifts were 0.32 V off, where 0.25 was allowed and predicting no change gives 0.44. That supports a large change's direction, and not its size. The other quantities are unchecked. Measured with Gd alone, in other stacks: about −0.35 V from a cap of unknown dose, though +0.11 V without the gate's silicon overlayer (Caraveo-Frescas et al., Applied Physics Letters, 2012).", "limits": "There is no silicon channel, gate metal or fixed charge, and the layer was put at the interface by hand. The potentials have no explicit long-range electrostatics. PET-MAD's energies favour large dipoles more than r²SCAN's do, so it probably exaggerates differences between layers. The slab's free faces can set its gap. The melt's height is fixed by an assumed volume for each oxide, which the added thickness mostly repeats.", "note": "This is one small glass. Its step scatters from glass to glass by 0.6 to 1.2 V, depending on the layer, so only the mean of many is a prediction. A state's shares are of its weight inside VASP's PAW spheres, and another division would give other shares.", "zero_of_the_shifts": "The blank only adds HfO₂ to HfO₂, which should shift nothing, yet its vacuum step lies 0.26 ± 0.05 V from that of the stack with no layer, for an unknown cause. So the zero of these shifts is unsure by about that much, and those from the blank were mostly more negative than the measured ones.", "threshold_shift_of_all_cells_V": {"mean": -0.617, "standard_error": 0.077, "cells": 128, "mean_from_the_stack_with_no_layer": -0.352}, "r2SCAN": {"vacuum_step_hafnia_less_silica_eV": -1.218, "slab_gap_eV": 4.238, "highest_filled_state_shares": {"O": 0.93, "Si": 0.0, "Hf": 0.07, "Gd": 0.0, "La": 0.0}, "lowest_empty_state_shares": {"O": 0.2, "Si": 0.03, "Hf": 0.11, "Gd": 0.18, "La": 0.48}, "threshold_shift_V": 0.073, "largest_force_left_eV_per_angstrom": 0.274, "dopants": {"Gd": {"effective_coordination_number": 5.17, "oxygen_bond_angstrom": 2.29, "share_of_its_oxygens_on_Si": 0.67, "share_of_its_oxygens_on_Hf": 0.43}, "La": {"effective_coordination_number": 4.56, "oxygen_bond_angstrom": 2.388, "share_of_its_oxygens_on_Si": 0.38, "share_of_its_oxygens_on_Hf": 0.56}}, "Si_O_Si_bridges": 40, "oxygens_on_one_Si": 16, "O_O_bonds": 0}, "structure_from_the_learned_potentials": {"cell_angstrom": [10.5, 10.5, 29.0], "elements": "O O O O O O O O O Si O O Si Si O Si Si Si O O O O O O O Si O O O O O Si O O O O O O O O O O Si Si Si O Si O O O Si O O O Si Si O O Si Si Si O Si O Si Si O O Si O Si Si O Hf O O Hf Hf Hf O O Hf Hf O O O O Hf O O O O Hf Hf Hf Hf Hf O O O O Hf Hf O O O Hf O Hf O O O Hf Hf O O Hf O O Hf O Hf O O O Hf Hf O O O O O O Hf O O O O O O O O O O Gd O O La La O Gd O La O Gd O O O Gd O O O O La", "tags": "01101110110101000101001000100111001000011100110111111101000100000100111121112212122111121122111111222112222212221121222222121221111122122212111111111111111111111111", "positions_angstrom": [[2.528, 2.356, 7.638], [1.106, 9.419, 9.754], [9.904, 2.358, 12.122], [9.384, 2.866, 5.365], [3.951, 3.626, 11.008], [0.405, 4.612, 11.398], [2.001, 2.987, 12.474], [5.701, 1.542, 8.023], [6.363, 4.299, 11.828], [1.784, 7.927, 9.803], [9.777, 0.232, 5.635], [0.813, 6.815, 10.373], [1.121, 2.605, 8.412], [3.21, 7.284, 12.545], [4.651, 5.591, 5.095], [5.046, 5.304, 8.25], [5.757, 1.38, 6.41], [9.962, 9.629, 9.616], [10.267, 6.33, 7.451], [3.705, 0.701, 9.848], [6.161, 8.542, 7.753], [0.676, 4.146, 8.255], [5.852, 4.395, 15.486], [8.3, 8.687, 6.083], [2.06, 7.514, 8.236], [2.782, 2.344, 6.019], [5.927, 1.905, 10.547], [6.246, 7.569, 5.31], [6.214, 5.723, 7.218], [6.717, 7.394, 10.324], [9.219, 8.476, 10.397], [10.101, 5.92, 10.908], [2.756, 3.814, 5.331], [6.211, 10.37, 5.936], [5.792, 9.734, 9.887], [10.495, 1.789, 7.57], [9.468, 9.701, 8.089], [2.093, 6.323, 5.926], [4.251, 1.66, 5.797], [2.891, 8.096, 11.063], [1.16, 2.352, 10.045], [5.596, 6.871, 15.584], [6.706, 8.83, 6.256], [8.045, 3.649, 5.952], [5.262, 0.824, 9.476], [4.261, 3.837, 13.607], [3.29, 5.213, 5.914], [8.237, 5.352, 14.228], [0.761, 0.223, 12.536], [4.691, 6.792, 8.975], [3.253, 4.086, 12.383], [5.653, 4.193, 9.216], [9.574, 0.497, 10.404], [9.359, 6.524, 12.179], [1.117, 7.121, 6.965], [9.807, 0.727, 12.013], [1.428, 1.684, 5.37], [7.371, 4.934, 5.123], [9.78, 4.975, 8.217], [0.688, 3.071, 11.459], [6.162, 5.963, 5.612], [6.855, 2.518, 5.975], [9.676, 9.382, 6.519], [8.59, 4.231, 7.391], [10.389, 1.69, 5.939], [5.788, 8.019, 9.221], [3.717, 4.89, 7.444], [0.492, 8.458, 6.273], [5.931, 5.641, 16.53], [9.199, 5.39, 9.668], [5.573, 3.523, 10.691], [8.869, 6.772, 13.727], [3.515, 9.037, 23.905], [3.509, 3.826, 18.121], [7.077, 2.671, 20.196], [4.164, 0.814, 14.124], [1.766, 2.636, 23.474], [1.767, 7.885, 23.472], [0.196, 4.205, 18.429], [7.018, 6.596, 23.841], [1.619, 2.764, 17.989], [3.516, 5.221, 22.374], [5.267, 7.884, 23.473], [3.542, 0.193, 20.255], [3.465, 2.661, 19.764], [9.984, 7.435, 14.646], [6.758, 5.583, 20.182], [0.02, 10.472, 22.374], [2.063, 5.304, 18.129], [10.266, 4.866, 16.661], [0.014, 3.787, 23.898], [5.265, 9.352, 22.085], [1.754, 1.498, 19.777], [5.296, 1.541, 19.783], [5.078, 6.707, 19.799], [10.308, 9.496, 18.371], [5.038, 2.483, 14.951], [7.401, 5.384, 17.186], [0.017, 6.597, 23.841], [3.518, 1.347, 23.847], [1.767, 4.1, 22.083], [7.074, 9.578, 18.269], [3.625, 9.464, 18.497], [8.769, 9.355, 22.081], [1.769, 1.374, 21.893], [8.77, 6.626, 21.887], [8.766, 2.634, 23.467], [0.017, 9.039, 23.899], [8.801, 1.646, 19.776], [7.014, 3.785, 23.894], [5.263, 1.372, 21.887], [7.018, 1.345, 23.838], [7.003, 4.188, 18.836], [1.809, 6.581, 19.693], [5.266, 6.623, 21.889], [6.836, 9.602, 16.272], [5.265, 2.635, 23.468], [8.766, 4.104, 22.08], [8.772, 1.376, 21.885], [0.016, 5.22, 22.372], [1.769, 6.622, 21.889], [7.017, 10.469, 22.372], [10.489, 0.084, 20.149], [3.517, 3.788, 23.9], [1.872, 0.161, 18.241], [7.016, 5.221, 22.372], [3.517, 10.47, 22.378], [0.177, 5.443, 20.065], [5.138, 0.292, 18.184], [3.228, 8.904, 16.571], [3.556, 5.403, 20.202], [3.369, 7.945, 19.808], [1.769, 9.349, 22.081], [8.768, 7.887, 23.469], [6.999, 0.148, 20.128], [3.516, 6.596, 23.844], [0.017, 1.346, 23.844], [5.264, 4.102, 22.078], [8.742, 3.323, 18.299], [7.017, 9.037, 23.898], [0.06, 2.643, 19.963], [8.743, 0.518, 18.065], [8.67, 8.448, 18.519], [5.569, 8.255, 18.629], [1.219, 7.84, 15.825], [1.054, 7.895, 18.312], [5.469, 3.046, 18.31], [8.566, 0.241, 15.244], [2.869, 0.276, 11.85], [2.476, 8.021, 13.802], [7.543, 8.854, 11.568], [8.569, 0.072, 12.814], [1.568, 1.35, 16.055], [10.02, 2.046, 15.59], [8.613, 3.84, 15.793], [3.636, 2.785, 16.361], [2.871, 5.677, 12.401], [0.195, 9.728, 16.329], [6.1, 5.683, 13.469], [4.794, 7.49, 12.845], [6.963, 2.002, 15.212], [7.512, 7.685, 13.464], [4.963, 5.533, 17.896], [4.912, 8.985, 15.011]]}, "structure_after_r2SCAN": {"cell_angstrom": [10.5, 10.5, 29.0], "elements": "O O O O O O O O O Si O O Si Si O Si Si Si O O O O O O O Si O O O O O Si O O O O O O O O O O Si Si Si O Si O O O Si O O O Si Si O O Si Si Si O Si O Si Si O O Si O Si Si O Hf O O Hf Hf Hf O O Hf Hf O O O O Hf O O O O Hf Hf Hf Hf Hf O O O O Hf Hf O O O Hf O Hf O O O Hf Hf O O Hf O O Hf O Hf O O O Hf Hf O O O O O O Hf O O O O O O O O O O Gd O O La La O Gd O La O Gd O O O Gd O O O O La", "tags": "01101110110101000101001000100111001000011100110111111101000100000100111121112212122111121122111111222112222212221121222222121221111122122212111111111111111111111111", "positions_angstrom": [[2.528, 2.356, 7.638], [1.105, 9.377, 9.761], [9.834, 2.28, 12.171], [9.384, 2.866, 5.365], [3.92, 3.325, 10.901], [0.229, 4.59, 11.515], [1.914, 2.932, 12.418], [5.701, 1.542, 8.023], [6.331, 4.129, 11.71], [1.752, 7.872, 9.8], [9.777, 0.232, 5.635], [0.801, 6.738, 10.396], [1.121, 2.605, 8.412], [3.201, 7.122, 12.425], [4.651, 5.591, 5.095], [5.046, 5.304, 8.25], [5.757, 1.38, 6.41], [9.964, 9.619, 9.612], [10.267, 6.33, 7.451], [3.684, 0.584, 9.674], [6.161, 8.542, 7.753], [0.676, 4.146, 8.255], [5.77, 4.024, 15.33], [8.3, 8.687, 6.083], [2.06, 7.514, 8.236], [2.782, 2.344, 6.019], [5.942, 1.745, 10.496], [6.246, 7.569, 5.31], [6.214, 5.723, 7.218], [6.776, 7.264, 10.191], [9.254, 8.434, 10.365], [10.021, 5.91, 10.9], [2.756, 3.814, 5.331], [6.211, 10.37, 5.936], [5.746, 9.617, 9.886], [10.495, 1.789, 7.57], [9.468, 9.701, 8.089], [2.093, 6.323, 5.926], [4.251, 1.66, 5.797], [2.874, 8.012, 11.023], [1.079, 2.369, 10.047], [5.309, 6.506, 15.446], [6.706, 8.83, 6.256], [8.045, 3.649, 5.952], [5.26, 0.704, 9.414], [4.201, 3.602, 13.483], [3.29, 5.213, 5.914], [8.074, 5.072, 14.012], [0.73, 0.145, 12.585], [4.662, 6.774, 8.972], [3.236, 3.894, 12.242], [5.61, 4.13, 9.168], [9.622, 0.48, 10.411], [9.123, 6.548, 12.068], [1.117, 7.121, 6.965], [9.782, 0.644, 12.038], [1.428, 1.684, 5.37], [7.371, 4.934, 5.123], [9.78, 4.975, 8.217], [0.563, 3.048, 11.474], [6.162, 5.963, 5.612], [6.855, 2.518, 5.975], [9.676, 9.382, 6.519], [8.59, 4.231, 7.391], [10.389, 1.69, 5.939], [5.785, 7.981, 9.201], [3.717, 4.89, 7.444], [0.492, 8.458, 6.273], [5.705, 5.281, 16.375], [9.165, 5.359, 9.65], [5.553, 3.345, 10.582], [8.707, 6.53, 13.677], [3.185, 8.543, 23.625], [3.211, 3.41, 17.929], [6.793, 2.199, 19.935], [3.991, 0.557, 13.853], [1.436, 2.142, 23.195], [1.437, 7.391, 23.193], [-0.097, 3.74, 18.166], [6.688, 6.102, 23.562], [1.365, 2.34, 17.769], [3.185, 4.727, 22.094], [4.936, 7.39, 23.194], [3.234, -0.274, 20.017], [3.179, 2.18, 19.531], [9.912, 7.035, 14.552], [6.431, 5.082, 19.953], [-0.31, 9.977, 22.094], [1.768, 4.889, 17.855], [10.003, 4.438, 16.424], [-0.316, 3.293, 23.618], [4.935, 8.857, 21.805], [1.459, 1.058, 19.529], [5.006, 1.11, 19.533], [4.766, 6.219, 19.551], [10.037, 9.059, 18.146], [4.848, 2.166, 14.803], [7.156, 5.05, 17.071], [-0.313, 6.103, 23.561], [3.188, 0.853, 23.567], [1.437, 3.606, 21.803], [6.814, 9.092, 18.108], [3.357, 9.026, 18.327], [8.439, 8.861, 21.801], [1.438, 0.88, 21.613], [8.44, 6.132, 21.607], [8.436, 2.14, 23.188], [-0.313, 8.544, 23.619], [8.514, 1.19, 19.526], [6.684, 3.291, 23.614], [4.933, 0.878, 21.607], [6.688, 0.851, 23.558], [6.737, 3.726, 18.602], [1.507, 6.094, 19.447], [4.936, 6.129, 21.61], [6.598, 9.185, 16.142], [4.935, 2.141, 23.188], [8.436, 3.61, 21.8], [8.442, 0.881, 21.605], [-0.314, 4.726, 22.093], [1.439, 6.128, 21.61], [6.687, 9.975, 22.092], [10.182, -0.373, 19.909], [3.186, 3.294, 23.621], [1.594, -0.288, 18.039], [6.685, 4.726, 22.093], [3.186, 9.976, 22.099], [-0.117, 4.952, 19.801], [4.858, -0.156, 17.978], [2.997, 8.6, 16.387], [3.24, 4.896, 19.928], [3.075, 7.438, 19.551], [1.439, 8.855, 21.801], [8.438, 7.393, 23.19], [6.701, -0.316, 19.898], [3.186, 6.101, 23.565], [-0.313, 0.852, 23.565], [4.934, 3.608, 21.799], [8.461, 2.861, 18.033], [6.687, 8.542, 23.618], [-0.246, 2.173, 19.694], [8.465, 0.048, 17.837], [8.417, 7.991, 18.328], [5.304, 7.804, 18.473], [1.118, 7.354, 15.757], [0.783, 7.469, 18.133], [5.172, 2.631, 18.098], [8.374, -0.183, 15.157], [2.803, 0.278, 11.686], [2.411, 7.627, 13.746], [7.553, 8.61, 11.604], [8.539, -0.082, 12.757], [1.359, 0.892, 15.797], [9.821, 1.624, 15.398], [8.351, 3.427, 15.524], [3.402, 2.421, 16.145], [3.004, 5.502, 12.169], [-0.024, 9.296, 16.149], [5.935, 5.45, 13.354], [4.78, 7.399, 12.718], [6.71, 1.569, 15.08], [7.404, 7.535, 13.582], [4.666, 5.104, 17.67], [4.728, 8.696, 14.869]]}, "run_times": ["melt and quench of 2 cells with the learned potential PET-MAD, 64 runs (164 atoms): 2,233 to 5,214 s each on 4 vCPUs (AMD EPYC, Intel Xeon).", "r²SCAN relaxation in VASP, 128 runs (164 atoms): 1,324 to 6,794 s each on 16 vCPUs (AMD EPYC, Intel Xeon).", "HSE06 single point in VASP, 4 runs (164 atoms): 1,535 to 2,508 s each on 16 vCPUs (AMD EPYC)."]}